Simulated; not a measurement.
{"formula": "Na3RhO4", "space_group": "P2/c", "property": "electric field gradients and quadrupole couplings", "method": {"name": "r²SCAN", "program": "dft", "known_error": "In our tests on 74 crystals, none a known magnet or with a U, 83 quadrupole couplings lay typically 10% from the measured ones, but small ones can be far off, and in four salts with nearly degenerate d orbitals Fe's Mössbauer splittings were mostly 1.6 to 3 times too large."}, "notes": ["The gradients are for atoms at rest. Vzz is the tensor's principal value of largest size. A coupling is the size of eQVzz/h, for the isotope's tabulated quadrupole moment Q (Stone, IAEA, INDC(NDS)-0833, 2021). A site's number counts its element's sites in the structure's order.", "The gradients are those of the magnetic state, whose order, uneven filling of the orbitals or slight distortion can give a site a gradient or an asymmetry that the structure's symmetry forbids. Where it makes a site's atoms differ, the largest is given. An NQR line leaves out the hyperfine field of that order, which would split it.", "The remaining notes are on the crystal's structure and ground state.", "Without a U, r²SCAN can turn an insulating oxide or halide with moments into a metal.", "r²SCAN can give a metal moments that are too large, or that the real one lacks, and can choose the wrong order."], "caution": "Some of these results are doubtful; see the notes after them.", "values": {"sites": {"Na1": {"Vzz_1e21_V_per_m2": 1.98, "asymmetry": 0.82, "Vzz_axis": "at 83° to its shortest bond (to O)", "isotope": "23Na", "quadrupole_coupling_size_MHz": 4.98, "highest_NQR_line_MHz": 2.76}, "Na2": {"Vzz_1e21_V_per_m2": -2.42, "asymmetry": 0.12, "Vzz_axis": "towards a neighbouring O", "isotope": "23Na", "quadrupole_coupling_size_MHz": 6.1, "highest_NQR_line_MHz": 3.06}, "Na3": {"Vzz_1e21_V_per_m2": -0.84, "asymmetry": 0.88, "Vzz_axis": "along b", "isotope": "23Na", "quadrupole_coupling_size_MHz": 2.11, "highest_NQR_line_MHz": 1.18}, "Rh": {"Vzz_1e21_V_per_m2": -4.38, "asymmetry": 0.08}, "O1": {"Vzz_1e21_V_per_m2": 10.0, "asymmetry": 0.06, "isotope": "17O", "quadrupole_coupling_size_MHz": 6.21, "highest_NQR_line_MHz": 1.86}, "O2": {"Vzz_1e21_V_per_m2": -7.73, "asymmetry": 0.76, "isotope": "17O", "quadrupole_coupling_size_MHz": 4.79, "highest_NQR_line_MHz": 1.32}}}, "structure": {"cell": {"a": 5.653, "b": 6.425, "c": 5.38, "beta": 109.76}, "sites": [["Na", "2e", 0, 0.1189, 0.25], ["Na", "2e", 0, 0.619, 0.25], ["Na", "2f", 0.5, 0.3809, 0.25], ["Rh", "2f", 0.5, 0.8729, 0.25], ["O", "4g", 0.2765, 0.3324, 0.5381], ["O", "4g", 0.3045, 0.1007, 0.9971]], "relaxed_in": "r²SCAN", "starting_structure": "a calculated one from the Alexandria database"}, "ground_state": {"method": "r²SCAN", "program": "dft", "energy_above_hull_meV_per_atom": 18, "magnetic_order": "antiferromagnetic", "kind_of_order_is_decided_in_this_method": false}, "notes_on_the_results": {"notes": ["At Rh, O1 and O2, a coarser mesh of k-points may change the gradient by up to a quarter, or by 0.04 × 10²¹ V/m² where it is small.", "Where the asymmetry is near 1, Vzz's sign and axis say little.", "The remaining notes are on the crystal's structure and ground state.", "The crystal lies 18 meV per atom above another structure of this formula, one from our own calculations in space group C2/m.", "The magnetic order is undecided, since the lowest states are too close to rank with confidence.", "The ground state leaves out spin–orbit coupling, which is strong on Rh, and can change or remove the moments, and with them the order and any gap."]}, "run_times": {"this_property": ["r²SCAN single point with electric field gradients, 2 runs (32 atoms, spin-polarised): 26 s (144 k-points) and 76 s (256 k-points) on 16 vCPUs (Intel Xeon)."]}}